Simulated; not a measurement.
{"formula": "La6TaO12", "space_group": "R-3", "property": "electric field gradients and quadrupole couplings", "method": {"name": "r²SCAN", "program": "dft", "known_error": "In our tests on 74 crystals, none a known magnet or with a U, 83 quadrupole couplings lay typically 10% from the measured ones, but small ones can be far off, and in four salts with nearly degenerate d orbitals Fe's Mössbauer splittings were mostly 1.6 to 3 times too large."}, "notes": ["The gradients are for atoms at rest. Vzz is the tensor's principal value of largest size. A coupling is the size of eQVzz/h, for the isotope's tabulated quadrupole moment Q (Stone, IAEA, INDC(NDS)-0833, 2021). A site's number counts its element's sites in the structure's order.", "Spin–orbit coupling is left out, which can move the gradients at and beside Ta. In our tests it moved some heavy elements' by next to nothing, and Bi's in Bi₂Se₃ by over half.", "The gradients are those of the magnetic state, whose order, uneven filling of the orbitals or slight distortion can give a site a gradient or an asymmetry that the structure's symmetry forbids. Where it makes a site's atoms differ, the largest is given. An NQR line leaves out the hyperfine field of that order, which would split it.", "The remaining notes are on the crystal's structure and ground state.", "Without a U, r²SCAN can turn an insulating oxide or halide with moments into a metal.", "r²SCAN can give a metal moments that are too large, or that the real one lacks, and can choose the wrong order."], "caution": "Some of these results are doubtful; see the notes after them.", "values": {"sites": {"La": {"Vzz_1e21_V_per_m2": -12.0, "asymmetry": 0.86, "Vzz_axis": "at 26° to its shortest bond (to O)", "isotope": "139La", "quadrupole_coupling_size_MHz": 59.7, "highest_NQR_line_MHz": 11.8}, "Ta": {"Vzz_1e21_V_per_m2": 21.7, "asymmetry": 0.0, "isotope": "181Ta", "quadrupole_coupling_size_MHz": 1664, "highest_NQR_line_MHz": 357}, "O1": {"Vzz_1e21_V_per_m2": 1.42, "asymmetry": 0.37, "isotope": "17O", "quadrupole_coupling_size_MHz": 0.877, "highest_NQR_line_MHz": 0.256}, "O2": {"Vzz_1e21_V_per_m2": 1.27, "asymmetry": 0.25, "isotope": "17O", "quadrupole_coupling_size_MHz": 0.785, "highest_NQR_line_MHz": 0.233}}}, "structure": {"cell": {"a": 10.331, "c": 9.914}, "sites": [["La", "18f", 0.0526, 0.2601, 0.6536], ["Ta", "3a", 0, 0, 0], ["O", "18f", 0.039, 0.2275, 0.404], ["O", "18f", 0.0408, 0.1833, 0.8934]], "relaxed_in": "r²SCAN", "starting_structure": "a calculated one from the Alexandria database"}, "ground_state": {"method": "r²SCAN", "program": "dft", "energy_above_hull_meV_per_atom": 50, "magnetic_order": "ferromagnetic"}, "notes_on_the_results": {"notes": ["At Ta, O1 and O2, a coarser mesh of k-points may change the gradient by up to a quarter, or by 0.04 × 10²¹ V/m² where it is small.", "Where the asymmetry is near 1, Vzz's sign and axis say little.", "The remaining notes are on the crystal's structure and ground state.", "The ground state's Fermi level lies less than 0.1 eV below a gap of about 4.3 eV, with 1 hole between them for every 19 atoms."]}, "run_times": {"this_property": ["r²SCAN single point with electric field gradients, 2 runs (19 atoms, spin-polarised): 32 s (320 k-points) and 48 s (686 k-points) on 16 vCPUs (AMD EPYC)."]}}